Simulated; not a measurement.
{"formula": "TlCaO2Br", "space_group": "P2_1/m", "property": "orbital make-up of the electronic states", "method": {"name": "r²SCAN, with Löwdin's projections of the states", "program": "our DFT code", "known_error": "In our tests on 61 crystals, our DFT code and VASP agreed within 0.05 eV on a centre and 1 point on a share nine times in ten, but another choice of orbitals often changes a share by 10 to 60% of itself, and typically moves a centre by 0.1 eV, or by 0.3 for an early metal's d and 0.7 for a metal's p."}, "notes": ["Our DFT code projects the states on free atoms' orbitals, made orthogonal by Löwdin's method, and our own script averages over energy, so counts and shares are approximate.", "A shell's centre is the mean energy of the middle 80% of its filled states, over all its element's atoms, and its marks are the means around their 10% and 90% points. Its count includes its share of the bonds, so a formally empty shell has one too.", "What a shell has below the lowest energy that is counted, as in the 2s bands of N, O and F, is left out, so its count can be short.", "Energies are from the valence-band top, and states are counted down to −12 eV, or −17 for Tl 6s. A shell may have gaps between its marks, so its centre is a mean and needn't be a level. Weight in a distant band can pull a mark far out, and the centre too.", "The shares of the highest filled and the lowest empty state are means over any states that are degenerate with them. Those within 0.3 eV can differ, since a flatter band nearby can outweigh that state.", "The rest of the states lies in shells that aren't named, such as most elements' outer s, or in no orbital, as between the atoms. Most metals' empty p shells aren't projected on, so their neighbours' counts and shares take in part of that weight.", "The empty d shell of Ca is projected on for the shares, and not for the counts.", "The d shell of Ca is wide enough to take in part of the neighbours' states, so its weight in the filled states can be too high.", "These states are calculated without spin–orbit coupling, which would split Br 4p and Tl 6p.", "The remaining notes are on the crystal's structure and ground state.", "The gap in r²SCAN is typically 20 to 30% too narrow, by our tests."], "structure": {"cell": {"a": 6.595, "b": 4.226, "c": 8.05, "beta": 91.43}, "sites": [["Tl", "2e", 0.0711, 0.25, 0.1465], ["Ca", "2e", 0.1901, 0.25, 0.6038], ["Br", "2e", 0.4692, 0.25, 0.2883], ["O", "2e", 0.0804, 0.25, 0.8866], ["O", "2e", 0.9616, 0.25, 0.3842]], "relaxed_in": "r²SCAN", "starting_structure": "a calculated one from the Alexandria database"}, "values": {"filled_shells": {"Tl 6s": {"electrons_per_atom": 0.9, "centre_eV": -5.07, "lower_mark_eV": -7.1, "upper_mark_eV": -4.0}, "Tl 6p": {"electrons_per_atom": 0.7, "centre_eV": -2.49, "lower_mark_eV": -4.2, "upper_mark_eV": -1.3}, "Br 4p": {"electrons_per_atom": 5.6, "centre_eV": -1.63, "lower_mark_eV": -2.8, "upper_mark_eV": -0.8}, "O 2p": {"electrons_per_atom": 5.1, "centre_eV": -1.59, "lower_mark_eV": -4.2, "upper_mark_eV": -0.4}}, "shares_within_0.3_eV_of_the_valence_band_top_percent": {"O 2p": 80, "Br 4p": 10, "Ca 3d": 2, "Tl 6s": 1, "Tl 6p": 1, "the rest": 6}, "shares_within_0.3_eV_of_the_conduction_band_bottom_percent": {"O 2p": 34, "Tl 6s": 27, "Br 4p": 4, "Tl 6p": 3, "Ca 3d": 1, "the rest": 32}, "shares_of_the_highest_filled_state_percent": {"O 2p": 77, "Br 4p": 14, "Ca 3d": 2, "Tl 6s": 1, "the rest": 6}, "shares_of_the_lowest_empty_state_percent": {"O 2p": 33, "Tl 6s": 25, "Br 4p": 2, "Tl 6p": 1, "the rest": 38}}, "ground_state": {"method": "r²SCAN", "program": "our DFT code", "energy_above_hull_meV_per_atom": 24, "magnetic_order": "none"}, "run_times": {"this_property": ["Our DFT code, r²SCAN single point with density of states, 2 runs (10 atoms, 72 k-points, 819-point k-mesh for the density of states): 34 to 37 s each on 16 vCPUs (Intel Xeon).", "Of these, the runs added for the analysis of the shells (methods run: r²SCAN) used 9.9 vCPU-minutes.", "Of these, the runs added for the analysis of the band edges (methods run: r²SCAN) used 9.1 vCPU-minutes.", "A calculation may also rest on runs that weren't added for it."]}}